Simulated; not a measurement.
{"formula": "PrPt4B", "space_group": "P6/mmm", "property": "surface energy and work function", "of": {"face": "(1 0 -1 1)", "termination": "half a plane of Pr, with B at 0.67 Å beneath it as cut"}, "method": {"name": "r²SCAN on a slab", "program": "our DFT code", "known_error": "In our r²SCAN tests, work functions were 0.2 eV too low on average and up to 0.7 (37 faces of 16 crystals), and five elements' mean surface energies within 21% of measurement; compounds' are untested."}, "notes": ["The surface stress is rough: in our test on one face of a metal, it went from 0.8 to 1.9 N/m with the mesh and the thickness.", "The cut leaves half of one plane on each side, and a face that ends in a whole plane can have very different values.", "The cut breaks 26.3 Pr–Pt (3.14 to 3.58 Å), 14.2 Pt–Pt (2.74 to 3.16 Å), 8.1 Pt–B (2.20 Å), 4.1 Pr–B (3.16 Å) and 2.0 Pr–Pr (3.83 Å) bonds per nm², for the two new faces together.", "The slab is bare and stoichiometric. A learned potential (PET-OMat) chose its cut and starting positions, from which r²SCAN relaxed it. A reconstruction may have been missed, and no other thickness was tried.", "The values leave out spin–orbit coupling.", "The remaining notes are on the crystal's structure and ground state.", "Pr is calculated as trivalent, with its 4f electrons held in the core, so their moment and levels are left out. Its PAW file is pslibrary's, regenerated with an added f projector that was set by agreement with VASP.", "The ground state's values with spin–orbit coupling are our DFT code's without it, plus the changes that VASP finds in r²SCAN, since our DFT code can't add it with our PAW files that hold 4f electrons in the core."], "structure": {"cell": {"a": 5.48, "c": 7.656}, "sites": [["Pr", "1a", 0, 0, 0], ["Pr", "1b", 0, 0, 0.5], ["Pt", "2c", "1/3", "2/3", 0], ["Pt", "6i", 0.5, 0, 0.3002], ["B", "2d", "1/3", "2/3", 0.5]], "relaxed_in": "r²SCAN", "starting_structure": "a calculated one from the Materials Project", "slab": {"atoms": 72, "thickness_A": 12.1, "surface_cell": {"a": 5.48, "b": 18.02, "gamma": 90.0}}}, "values": {"surface_energy_J_per_m2": 1.58, "work_function_eV": 4.23, "tensile_surface_stress_averaged_over_directions_N_per_m": 1.0, "outer_atoms_move_out_from_slab_middle_A": {"Pr": -0.4}}, "ground_state": {"method": "r²SCAN", "program": "our DFT code", "energy_above_hull_meV_per_atom": 3, "magnetic_order_without_4f_moments": "none"}, "notes_on_the_results": {"notes": ["Another cut of this face gives 1.73 J/m², as the mean of its two sides."]}, "run_times": {"this_property": ["The learned potential PET-OMat, first guess at the structure, which DFT may not use (12 atoms): 9 s on 4 vCPUs (AMD EPYC).", "The learned potential PET-OMat, screening and relaxations of candidate slabs, 3 runs (at most 112 atoms): from 58 s (1 face) to 2.6 min (12 faces) on 16 vCPUs, summing to 4.7 min.", "Our DFT code, r²SCAN relaxation in a fixed cell, 4 runs (cell with vacuum): from 20 s (24 atoms, 49 k-points, 4 steps) to 2.6 min (72 atoms, 14 k-points, 7 steps) on 16 vCPUs (AMD EPYC), summing to 5.1 min.", "Our DFT code, r²SCAN single point, 6 runs: from 17 s (24 atoms, 100 k-points, cell with vacuum) to 1.9 min (36 atoms, 60 k-points, cell with vacuum) on 16 vCPUs (AMD EPYC), summing to 6.7 min.", "Our DFT code, r²SCAN single point, 2 runs (12 atoms): 33 s (900 k-points) and 3.4 min (1,020 k-points) on 4 vCPUs (Intel Xeon).", "Together these used 4.7 vCPU-hours.", "These runs were for 4 cuts of its faces together."]}}